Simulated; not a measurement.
{"formula": "Ag5MnCl12", "space_group": "C2/m", "property": "relaxed structure and formation energy", "method": {"name": "r²SCAN+rVV10", "program": "dft", "known_error": "On layered crystals in our tests, it missed measured formation enthalpies by 0.08 eV per atom and volumes by 1.9% on average. Its competing phases and elements may have used any of our builds. Put on one zero, their energies agreed within 0.13 meV per atom in nine of ten, but about one magnetic run in fifty ended in another state."}, "notes": ["A learned potential took the relaxation's first steps, and DFT finished it. No distortion of lower symmetry was looked for, except any that an order of spins or orbitals brings, so the crystal may be unstable against one.", "The hull is built from a list of measured and predicted phases of these elements, in the same method. Most of those were relaxed by a learned potential and then loosely by DFT, which in a few left the potential's cell as it was.", "In our tests the cohesive energies of 22 transition metals missed by 0.4 eV per atom on average, and a compound carries its elements' errors in proportion.", "A label such as Ag1 counts that element's sites, in the structure's order.", "Our list of phases has no other structure of this formula, so none was compared.", "Without a U, r²SCAN+rVV10 can turn an insulating oxide or halide with moments into a metal.", "r²SCAN+rVV10 can give a metal moments that are too large, or that the real one lacks, and can choose the wrong order."], "caution": "Some of these results are doubtful; see the notes after them.", "structure": {"cell": {"a": 6.422, "b": 11.583, "c": 11.5, "beta": 103.56}, "sites": [["Ag", "2a", 0, 0, 0], ["Ag", "4g", 0, 0.3319, 0], ["Ag", "4h", 0, 0.1707, 0.5], ["Mn", "2d", 0, 0.5, 0.5], ["Cl", "4i", 0.261, 0, 0.6192], ["Cl", "4i", 0.3593, 0, 0.1238], ["Cl", "8j", 0.1412, 0.1671, 0.8694], ["Cl", "8j", 0.1931, 0.3601, 0.6198]], "relaxed_in": "r²SCAN+rVV10", "before_relaxation": {"source": "a calculated one from the Alexandria database", "space_group": "C2/m", "cell": {"a": 6.521, "b": 11.955, "c": 12.516, "beta": 100.96}, "sites": [["Ag", "2a", 0, 0, 0], ["Ag", "4g", 0, 0.3332, 0], ["Ag", "4h", 0, 0.1686, 0.5], ["Mn", "2d", 0, 0.5, 0.5], ["Cl", "4i", 0.2661, 0, 0.6138], ["Cl", "4i", 0.3461, 0, 0.1154], ["Cl", "8j", 0.1532, 0.1668, 0.8831], ["Cl", "8j", 0.1892, 0.3629, 0.6058]]}}, "values": {"formation_energy_eV_per_atom": -0.742, "energy_above_hull_meV_per_atom": 40, "cohesive_energy_eV_per_atom": 2.69, "band_gap_eV": 0.0, "states_at_fermi_level_per_eV_per_atom": 0.19, "unenhanced_sommerfeld_coefficient_mJ_per_K2_per_mol_of_atoms": 0.44, "density_g_per_cm3": 4.07, "volume_Å3_per_atom": 23.1, "magnetic_order": "ferrimagnetic", "kind_of_order_is_decided_in_this_method": true, "net_moment_μB_per_formula_unit": 0.0, "dimensions_of_bonding": 2, "is_polar": false, "nearest_neighbours_Å": {"Mn–Cl": 2.29, "Ag–Cl": 2.41}, "neighbours": {"Ag1": "6 Cl (2 at 2.41 and 4 at 2.73 Å, the nearest two 180° apart) [AgCl₆ octahedron, uneven bonds, angles 86 to 94°]", "Ag2": "6 Cl (2 at 2.44, 2 at 2.69 and 2 at 2.71 Å) [AgCl₆ octahedron, uneven bonds, angles 86 to 93°]", "Ag3": "6 Cl (2 at 2.68, 2 at 2.73 and 2 at 2.74 Å) [AgCl₆ octahedron, angles 73 to 100°]", "Mn": "6 Cl at 2.29 Å [MnCl₆ octahedron]", "Cl1 and Cl4": "1 Mn at 2.29 Å and 2 Ag at 2.68 to 2.74 Å", "Cl2": "3 Ag (1 at 2.41 and 2 at 2.69 Å)", "Cl3": "3 Ag (1 at 2.44, 1 at 2.71 and 1 at 2.73 Å)"}, "shortest_distances_of_other_pairs_Å": {"Ag–Ag": 3.7, "Ag–Mn": 3.77}, "lowest_mixture_of_other_formulas": [{"formula": "Ag3Cl5", "space_group": "C2/m", "share_of_atoms": 0.741, "formation_energy_eV_per_atom": -0.621, "structure_is_by_analogy": true}, {"formula": "MnCl4", "space_group": "Pbca", "share_of_atoms": 0.185, "formation_energy_eV_per_atom": -1.174, "structure_is_by_analogy": true}, {"formula": "MnCl3", "space_group": "P-1", "share_of_atoms": 0.074, "formation_energy_eV_per_atom": -1.415, "structure_is_by_analogy": true}], "energy_above_that_mixture_meV_per_atom": 40}, "notes_on_the_results": {"notes": ["The states at the Fermi level are averaged over about 0.1 eV. Its bands overlap so little that this average may be what gives it most of them, so they and the Sommerfeld coefficient are only rough.", "Through their 6 Cl, Ag1 and Ag2 each share edges with 6 Ag. Through its 6 Cl, Ag3 shares edges with 3 Ag and 3 Mn. Through its 6 Cl, Mn shares edges with 6 Ag.", "The strongest bonds, judged by their lengths, form layers, and the shortest contact between those is Cl–Cl at 3.36 Å.", "The formation energy is relative to fcc Ag, antiferromagnetic δ-Mn (lower in r²SCAN+rVV10 than its usual form) and Cl₂ molecules.", "Any gap is under 0.05 eV, as the valence and conduction bands touch or nearly do."]}, "run_times": {"relaxation_and_ground_state": ["The learned potential PET-OMat, first guess at the structure, which DFT may not use (18 atoms): 9 s on 4 vCPUs (AMD EPYC).", "r²SCAN+rVV10 single point, 24 runs: from 7 s (18 atoms, 40 k-points, spin-polarised, light settings) to 81 s (72 atoms, 18 k-points, spin-polarised, light settings) on 16 vCPUs (Intel Xeon), summing to 8.3 min.", "r²SCAN+rVV10 relaxation, 6 runs (spin-polarised): from 34 s (18 atoms, 96 k-points, 4 steps) to 4.5 min (36 atoms, 160 k-points, 4 steps) on 16 vCPUs (Intel Xeon), summing to 11 min.", "r²SCAN+rVV10 single point with band energies, 4 runs (18 atoms, 320 k-points, spin-polarised): from 51 s (bands at 38 k-points) to 66 s (bands at 183 k-points) on 16 vCPUs (Intel Xeon), summing to 4.0 min.", "Together these used 6.1 vCPU-hours."]}}